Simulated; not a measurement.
{"formula": "AgCoO3", "space_group": "P-1", "property": "orbital make-up of the electronic states", "method": {"name": "r²SCAN+U (U = 2.3 eV on Co), with Löwdin's projections of the states", "program": "our DFT code", "known_error": "In our tests on eleven compounds of Cr to Ni, VASP's U, which acts on other orbitals than our DFT code's, gave the d states 1 to 9 points more of the valence edge, in one made the lowest empty state another band's, and moved the d states' centre up by up to 0.4 eV and the anion's p down by up to 0.6 in the five where those were compared, while another choice of orbitals often changes a share by 10 to 60% of itself."}, "notes": ["Our DFT code projects the states on free atoms' orbitals, made orthogonal by Löwdin's method, and our own script averages over energy, so counts and shares are approximate.", "A shell's centre is the mean energy of the middle 80% of its filled states, over all its element's atoms, and its marks are the means around their 10% and 90% points. Its count includes its share of the bonds, so a formally empty shell has one too.", "What a shell has below the lowest energy that is counted, as in the 2s bands of N, O and F, is left out, so its count can be short.", "Energies are from the valence-band top, and states are counted down to −12 eV. A shell may have gaps between its marks, so its centre is a mean and needn't be a level. Weight in a distant band can pull a mark far out, and the centre too.", "The U lowers the filled states of the shell that it acts on and raises the empty ones, so these figures depend on its size.", "The shares of the highest filled and the lowest empty state are means over any states that are degenerate with them. Those within 0.3 eV can differ, since a flatter band nearby can outweigh that state.", "The rest of the states lies in shells that aren't named, such as most elements' outer s, or in no orbital, as between the atoms. Most metals' empty p shells aren't projected on, so their neighbours' counts and shares take in part of that weight.", "The remaining notes are on the crystal's structure and ground state.", "In a compound of low-spin Fe, Co or Ni without moments, the gap in r²SCAN+U can be too wide as well as too narrow."], "structure": {"cell": {"a": 4.842, "b": 4.969, "c": 5.266, "alpha": 68.94, "beta": 86.63, "gamma": 64.01}, "sites": [["Ag", "2i", 0.1666, 0.2085, 0.4595], ["Co", "2i", 0.3363, 0.8182, 0.0187], ["O", "2i", 0.0322, 0.0249, 0.2218], ["O", "2i", 0.3109, 0.2289, 0.8086], ["O", "2i", 0.4295, 0.3837, 0.2167]], "relaxed_in": "r²SCAN+U (U = 2.3 eV on Co)", "starting_structure": "a calculated one from the Materials Project"}, "values": {"filled_shells": {"Ag 4d": {"electrons_per_atom": 9.2, "centre_eV": -4.2, "lower_mark_eV": -6.5, "upper_mark_eV": -1.8}, "Co 3d": {"electrons_per_atom": 7.1, "centre_eV": -2.47, "lower_mark_eV": -5.5, "upper_mark_eV": -0.6}, "O 2p": {"electrons_per_atom": 4.9, "centre_eV": -3.52, "lower_mark_eV": -6.5, "upper_mark_eV": -0.7}}, "shares_within_0.3_eV_of_the_valence_band_top_percent": {"O 2p": 55, "Co 3d": 34, "Ag 4d": 8, "the rest": 2}, "shares_within_0.3_eV_of_the_conduction_band_bottom_percent": {"O 2p": 48, "Ag 4d": 28, "Co 3d": 19, "the rest": 5}, "shares_of_the_highest_filled_state_percent": {"O 2p": 57, "Co 3d": 31, "Ag 4d": 10, "the rest": 1}, "shares_of_the_lowest_empty_state_percent": {"Co 3d": 37, "O 2p": 35, "Ag 4d": 22, "the rest": 6}}, "ground_state": {"method": "r²SCAN+U", "program": "our DFT code", "energy_above_hull_meV_per_atom": 186, "magnetic_order": "none"}, "run_times": {"this_property": ["Our DFT code, r²SCAN+U single point with density of states (10 atoms, 294 k-points, 2,184-point k-mesh for the density of states): 70 s on 16 vCPUs (Intel Xeon)."]}}